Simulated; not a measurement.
{"material": "amorphous AlLaO₃ on 4H-SiC", "family": "amorphous insulators on GaN and silicon carbide", "design": {"channel": "4H-SiC", "host": "La", "guest": "Al", "share": 0.5, "nitrogen": 0}, "what": "one periodic stack of amorphous AlLaO₃ and 4H-SiC(0001), with two interfaces", "formula": "Al20La20C120H24O72Si120", "method": "Quenched from the melt with the learned potential PET-MAD, and partly relaxed in r²SCAN with the channel's inner planes held. The barriers use this stack's line-up, HSE06 edges for the channel, and dielectric-dependent PBE0 edges for the vibrating glass. The channel is two mirrored halves, whose backs are capped with hydrogen and face each other across a gap.", "check_against_measurements": {"summary": "Barriers for holes were compared with 18 photoemission values from three groups, mostly of simple oxides on GaN. A change of insulator within one group's values was 0.63 eV off, against 1.03 eV for predicting no change, but among the metal oxides alone it was hardly better than predicting no change. Barriers for electrons failed the same check (1.6 eV off, no better than no change), and oxynitrides, the interface's own dipole and the other properties are unchecked.", "properties": {"barrier for holes": {"bar": "missed, with an error in a change of 0.63 eV, where 0.5 was allowed and predicting no change gives 1.03", "least_change_taken_as_resolved": "0.65 eV"}}, "failed": {"barrier for electrons": "an error in a change of 1.63 eV, against a bar of 0.50 and 1.60 for predicting no change"}}, "caveats": ["The hybrid's gaps of these glasses can miss those of real films by about 2 eV either way. Silica's is 9.9 eV against a measured 8.9 (Afanas'ev and Stesmans, 2000), and MgO's barriers on GaN are 2.3 eV for holes and 0.1 for electrons, against a measured 1.2 and 2.8 (Supardan and colleagues, 2019)."], "caution": "Some of these results are doubtful; see the notes after them.", "against_photoemission": "This very pair wasn't compared. In the check's Al₂O₃ on 4H-SiC, the insulator's conduction edge over the channel's valence edge is 0.82 eV below one group's measured value, and the barrier for holes is 0.71 eV above one group's measured value. In the check's Al₂Hf₂O₇ on 4H-SiC, the insulator's conduction edge over the channel's valence edge is 0.24 eV below one group's measured value, and the barrier for holes is 1.01 eV above one group's measured value. This design may miss by another amount.", "quench_ps": 13.8, "barriers_ev": {"electrons": 0.86, "holes": 2.15}, "r2scan_gap_at_one_k_point_ev": 3.034, "largest_force_left_ev_angstrom": 0.139, "structure_from_learned_potential": {"lattice_angstrom": [[9.228, 5.328, 0.0], [-9.228, 5.328, 0.0], [0.0, 0.0, 45.816]], "sites_fractional": [["Si", 0.0021, 0.5112, 0.597], ["Si", 0.1689, 0.8384, 0.5976], ["Si", 0.0035, 0.0017, 0.5977], ["Si", 0.1677, 0.3404, 0.5993], ["Si", 0.3378, 0.6706, 0.5972], ["Si", 0.3289, 0.1651, 0.6011], ["Si", 0.4951, 0.4994, 0.5985], ["Si", 0.6691, 0.837, 0.5967], ["Si", 0.5008, 0.005, 0.5973], ["Si", 0.6712, 0.3356, 0.5996], ["Si", 0.8304, 0.6683, 0.5971], ["Si", 0.8346, 0.169, 0.5969], ["C", 0.1724, 0.673, 0.5842], ["C", 0.3338, 0.004, 0.5846], ["C", 0.1671, 0.1716, 0.5855], ["C", 0.3325, 0.5026, 0.5838], ["C", 0.5027, 0.8371, 0.584], ["C", 0.4996, 0.3326, 0.5865], ["C", 0.6635, 0.6677, 0.5847], ["C", 0.836, 0.0018, 0.584], ["C", 0.6685, 0.1694, 0.5843], ["C", 0.8326, 0.5028, 0.5836], ["C", 0.0005, 0.8349, 0.5839], ["C", 0.0004, 0.3392, 0.5852], ["Si", 0.1678, 0.6679, 0.5429], ["Si", 0.3332, 0.0011, 0.5434], ["Si", 0.1672, 0.1678, 0.5438], ["Si", 0.3329, 0.5001, 0.543], ["Si", 0.5003, 0.8337, 0.5428], ["Si", 0.4996, 0.3326, 0.5443], ["Si", 0.6658, 0.6665, 0.5431], ["Si", 0.8338, 0.0001, 0.5428], ["Si", 0.6669, 0.1675, 0.5431], ["Si", 0.8327, 0.5, 0.5429], ["Si", 0.0002, 0.8337, 0.5429], ["Si", 0.0001, 0.3344, 0.5434], ["C", 0.1667, 0.5, 0.5296], ["C", 0.3333, 0.8333, 0.5296], ["C", 0.1667, 1.0, 0.5296], ["C", 0.3333, 0.3333, 0.5296], ["C", 0.5, 0.6667, 0.5296], ["C", 0.5, 0.1667, 0.5296], ["C", 0.6667, 0.5, 0.5296], ["C", 0.8333, 0.8333, 0.5296], ["C", 0.6667, 1.0, 0.5296], ["C", 0.8333, 0.3333, 0.5296], ["C", 0.0, 0.6667, 0.5296], ["C", 0.0, 0.1667, 0.5296], ["Si", 0.1667, 0.5, 0.4882], ["Si", 0.3333, 0.8333, 0.4882], ["Si", 0.1667, 1.0, 0.4882], ["Si", 0.3333, 0.3333, 0.4882], ["Si", 0.5, 0.6667, 0.4882], ["Si", 0.5, 0.1667, 0.4882], ["Si", 0.6667, 0.5, 0.4882], ["Si", 0.8333, 0.8333, 0.4882], ["Si", 0.6667, 1.0, 0.4882], ["Si", 0.8333, 0.3333, 0.4882], ["Si", 0.0, 0.6667, 0.4882], ["Si", 0.0, 0.1667, 0.4882], ["C", 0.1667, 0.6667, 0.4745], ["C", 0.3333, 0.0, 0.4745], ["C", 0.1667, 0.1667, 0.4745], ["C", 0.3333, 0.5, 0.4745], ["C", 0.5, 0.8333, 0.4745], ["C", 0.5, 0.3333, 0.4745], ["C", 0.6667, 0.6667, 0.4745], ["C", 0.8333, 0.0, 0.4745], ["C", 0.6667, 0.1667, 0.4745], ["C", 0.8333, 0.5, 0.4745], ["C", 0.0, 0.8333, 0.4745], ["C", 0.0, 0.3333, 0.4745], ["Si", 0.1667, 0.6667, 0.4333], ["Si", 0.3333, 0.0, 0.4333], ["Si", 0.1667, 0.1667, 0.4333], ["Si", 0.3333, 0.5, 0.4333], ["Si", 0.5, 0.8333, 0.4333], ["Si", 0.5, 0.3333, 0.4333], ["Si", 0.6667, 0.6667, 0.4333], ["Si", 0.8333, 0.0, 0.4333], ["Si", 0.6667, 0.1667, 0.4333], ["Si", 0.8333, 0.5, 0.4333], ["Si", 0.0, 0.8333, 0.4333], ["Si", 0.0, 0.3333, 0.4333], ["C", 1.0, 0.5, 0.4196], ["C", 0.1667, 0.8333, 0.4196], ["C", 0.0, 0.0, 0.4196], ["C", 0.1667, 0.3333, 0.4196], ["C", 0.3333, 0.6667, 0.4196], ["C", 0.3333, 0.1667, 0.4196], ["C", 0.5, 0.5, 0.4196], ["C", 0.6667, 0.8333, 0.4196], ["C", 0.5, 1.0, 0.4196], ["C", 0.6667, 0.3333, 0.4196], ["C", 0.8333, 0.6667, 0.4196], ["C", 0.8333, 0.1667, 0.4196], ["Si", 1.0, 0.5, 0.3783], ["Si", 0.1667, 0.8333, 0.3783], ["Si", 0.0, 0.0, 0.3783], ["Si", 0.1667, 0.3333, 0.3783], ["Si", 0.3333, 0.6667, 0.3783], ["Si", 0.3333, 0.1667, 0.3783], ["Si", 0.5, 0.5, 0.3783], ["Si", 0.6667, 0.8333, 0.3783], ["Si", 0.5, 1.0, 0.3783], ["Si", 0.6667, 0.3333, 0.3783], ["Si", 0.8333, 0.6667, 0.3783], ["Si", 0.8333, 0.1667, 0.3783], ["C", 0.1667, 0.6667, 0.3645], ["C", 0.3333, 0.0, 0.3645], ["C", 0.1667, 0.1667, 0.3645], ["C", 0.3333, 0.5, 0.3645], ["C", 0.5, 0.8333, 0.3645], ["C", 0.5, 0.3333, 0.3645], ["C", 0.6667, 0.6667, 0.3645], ["C", 0.8333, 0.0, 0.3645], ["C", 0.6667, 0.1667, 0.3645], ["C", 0.8333, 0.5, 0.3645], ["C", 0.0, 0.8333, 0.3645], ["C", 0.0, 0.3333, 0.3645], ["H", 0.1667, 0.6667, 0.3412], ["H", 0.3333, 0.0, 0.3412], ["H", 0.1667, 0.1667, 0.3412], ["H", 0.3333, 0.5, 0.3412], ["H", 0.5, 0.8333, 0.3412], ["H", 0.5, 0.3333, 0.3412], ["H", 0.6667, 0.6667, 0.3412], ["H", 0.8333, 0.0, 0.3412], ["H", 0.6667, 0.1667, 0.3412], ["H", 0.8333, 0.5, 0.3412], ["H", 0.0, 0.8333, 0.3412], ["H", 0.0, 0.3333, 0.3412], ["Si", 0.9976, 0.4965, 0.9995], ["Si", 0.1637, 0.8291, 0.9966], ["Si", 0.001, 0.0011, 0.9977], ["Si", 0.1663, 0.3347, 0.0015], ["Si", 0.33, 0.6641, 0.0003], ["Si", 0.331, 0.1677, 0.9999], ["Si", 0.4951, 0.4998, 0.0021], ["Si", 0.6655, 0.8356, 0.0004], ["Si", 0.497, 0.9991, 0.0008], ["Si", 0.6668, 0.3331, 0.0007], ["Si", 0.8309, 0.665, 0.999], ["Si", 0.8324, 0.1661, 0.002], ["C", 0.1641, 0.6654, 0.0129], ["C", 0.3293, 0.9986, 0.0122], ["C", 0.1653, 0.1662, 0.0134], ["C", 0.3317, 0.5005, 0.0151], ["C", 0.4977, 0.8323, 0.0138], ["C", 0.4987, 0.3337, 0.014], ["C", 0.6645, 0.6672, 0.0129], ["C", 0.8338, 0.999, 0.0136], ["C", 0.6648, 0.1658, 0.0143], ["C", 0.8328, 0.5001, 0.0135], ["C", 0.9991, 0.8327, 0.0118], ["C", 0.9985, 0.3321, 0.0143], ["Si", 0.1659, 0.6668, 0.0545], ["Si", 0.3319, 0.9992, 0.0544], ["Si", 0.1662, 0.1661, 0.0548], ["Si", 0.3331, 0.5002, 0.0558], ["Si", 0.4996, 0.8331, 0.0551], ["Si", 0.4996, 0.3332, 0.0553], ["Si", 0.6666, 0.6671, 0.0549], ["Si", 0.8338, 0.9996, 0.055], ["Si", 0.6663, 0.1666, 0.0554], ["Si", 0.8337, 0.5005, 0.0548], ["Si", 0.0003, 0.8333, 0.0539], ["Si", 0.9998, 0.3333, 0.0554], ["C", 0.1667, 0.5, 0.0686], ["C", 0.3333, 0.8333, 0.0686], ["C", 0.1667, 1.0, 0.0686], ["C", 0.3333, 0.3333, 0.0686], ["C", 0.5, 0.6667, 0.0686], ["C", 0.5, 0.1667, 0.0686], ["C", 0.6667, 0.5, 0.0686], ["C", 0.8333, 0.8333, 0.0686], ["C", 0.6667, 1.0, 0.0686], ["C", 0.8333, 0.3333, 0.0686], ["C", 0.0, 0.6667, 0.0686], ["C", 0.0, 0.1667, 0.0686], ["Si", 0.1667, 0.5, 0.1099], ["Si", 0.3333, 0.8333, 0.1099], ["Si", 0.1667, 1.0, 0.1099], ["Si", 0.3333, 0.3333, 0.1099], ["Si", 0.5, 0.6667, 0.1099], ["Si", 0.5, 0.1667, 0.1099], ["Si", 0.6667, 0.5, 0.1099], ["Si", 0.8333, 0.8333, 0.1099], ["Si", 0.6667, 1.0, 0.1099], ["Si", 0.8333, 0.3333, 0.1099], ["Si", 0.0, 0.6667, 0.1099], ["Si", 0.0, 0.1667, 0.1099], ["C", 0.1667, 0.6667, 0.1237], ["C", 0.3333, 0.0, 0.1237], ["C", 0.1667, 0.1667, 0.1237], ["C", 0.3333, 0.5, 0.1237], ["C", 0.5, 0.8333, 0.1237], ["C", 0.5, 0.3333, 0.1237], ["C", 0.6667, 0.6667, 0.1237], ["C", 0.8333, 0.0, 0.1237], ["C", 0.6667, 0.1667, 0.1237], ["C", 0.8333, 0.5, 0.1237], ["C", 0.0, 0.8333, 0.1237], ["C", 0.0, 0.3333, 0.1237], ["Si", 0.1667, 0.6667, 0.1649], ["Si", 0.3333, 0.0, 0.1649], ["Si", 0.1667, 0.1667, 0.1649], ["Si", 0.3333, 0.5, 0.1649], ["Si", 0.5, 0.8333, 0.1649], ["Si", 0.5, 0.3333, 0.1649], ["Si", 0.6667, 0.6667, 0.1649], ["Si", 0.8333, 0.0, 0.1649], ["Si", 0.6667, 0.1667, 0.1649], ["Si", 0.8333, 0.5, 0.1649], ["Si", 0.0, 0.8333, 0.1649], ["Si", 0.0, 0.3333, 0.1649], ["C", 1.0, 0.5, 0.1785], ["C", 0.1667, 0.8333, 0.1785], ["C", 0.0, 0.0, 0.1785], ["C", 0.1667, 0.3333, 0.1785], ["C", 0.3333, 0.6667, 0.1785], ["C", 0.3333, 0.1667, 0.1785], ["C", 0.5, 0.5, 0.1785], ["C", 0.6667, 0.8333, 0.1785], ["C", 0.5, 1.0, 0.1785], ["C", 0.6667, 0.3333, 0.1785], ["C", 0.8333, 0.6667, 0.1785], ["C", 0.8333, 0.1667, 0.1785], ["Si", 1.0, 0.5, 0.2198], ["Si", 0.1667, 0.8333, 0.2198], ["Si", 0.0, 0.0, 0.2198], ["Si", 0.1667, 0.3333, 0.2198], ["Si", 0.3333, 0.6667, 0.2198], ["Si", 0.3333, 0.1667, 0.2198], ["Si", 0.5, 0.5, 0.2198], ["Si", 0.6667, 0.8333, 0.2198], ["Si", 0.5, 1.0, 0.2198], ["Si", 0.6667, 0.3333, 0.2198], ["Si", 0.8333, 0.6667, 0.2198], ["Si", 0.8333, 0.1667, 0.2198], ["C", 0.1667, 0.6667, 0.2336], ["C", 0.3333, 0.0, 0.2336], ["C", 0.1667, 0.1667, 0.2336], ["C", 0.3333, 0.5, 0.2336], ["C", 0.5, 0.8333, 0.2336], ["C", 0.5, 0.3333, 0.2336], ["C", 0.6667, 0.6667, 0.2336], ["C", 0.8333, 0.0, 0.2336], ["C", 0.6667, 0.1667, 0.2336], ["C", 0.8333, 0.5, 0.2336], ["C", 0.0, 0.8333, 0.2336], ["C", 0.0, 0.3333, 0.2336], ["H", 0.1667, 0.6667, 0.2569], ["H", 0.3333, 0.0, 0.2569], ["H", 0.1667, 0.1667, 0.2569], ["H", 0.3333, 0.5, 0.2569], ["H", 0.5, 0.8333, 0.2569], ["H", 0.5, 0.3333, 0.2569], ["H", 0.6667, 0.6667, 0.2569], ["H", 0.8333, 0.0, 0.2569], ["H", 0.6667, 0.1667, 0.2569], ["H", 0.8333, 0.5, 0.2569], ["H", 0.0, 0.8333, 0.2569], ["H", 0.0, 0.3333, 0.2569], ["O", 0.9346, 0.0945, 0.8974], ["O", 0.4667, 0.9142, 0.867], ["O", 0.842, 0.1562, 0.6328], ["La", 0.6641, 0.6748, 0.9283], ["O", 0.0343, 0.6736, 0.7313], ["O", 0.2905, 0.2642, 0.7426], ["O", 0.6539, 0.3312, 0.9651], ["Al", 0.3243, 0.5101, 0.6555], ["O", 0.8121, 0.2756, 0.7115], ["O", 0.1837, 0.7925, 0.8317], ["O", 0.8513, 0.3827, 0.9026], ["O", 0.6166, 0.6081, 0.857], ["La", 0.1319, 0.3628, 0.8081], ["O", 0.6761, 0.6616, 0.794], ["O", 0.1648, 0.8183, 0.9608], ["O", 0.9974, 0.1081, 0.7472], ["O", 0.8277, 0.6691, 0.6325], ["O", 0.0087, 0.5442, 0.632], ["O", 0.4752, 0.4984, 0.6337], ["La", 0.3042, 0.5253, 0.8737], ["O", 0.0125, 0.0143, 0.9623], ["La", 0.7429, 0.0016, 0.8701], ["Al", 0.3393, 0.2348, 0.8274], ["O", 0.6748, 0.8584, 0.6345], ["O", 0.642, 0.268, 0.7619], ["La", 0.5475, 0.1931, 0.8916], ["Al", 0.3026, 0.1355, 0.7145], ["O", 0.2796, 0.3218, 0.8506], ["O", 0.6443, 0.0252, 0.9136], ["Al", 0.3613, 0.9293, 0.8393], ["Al", 0.8394, 0.0668, 0.7702], ["O", 0.4507, 0.9506, 0.8046], ["La", 0.9061, 0.4324, 0.7531], ["O", 0.9041, 0.7754, 0.8342], ["Al", 0.1831, 0.999, 0.6619], ["O", 0.8177, 0.6582, 0.9634], ["La", 0.6338, 0.7597, 0.7111], ["O", 0.7465, 0.2168, 0.8544], ["Al", 0.6678, 0.0101, 0.9506], ["O", 0.6834, 0.9663, 0.7482], ["O", 0.3955, 0.576, 0.8166], ["La", 0.5055, 0.777, 0.7821], ["Al", 0.9755, 0.0255, 0.7105], ["O", 0.5076, 0.9945, 0.9649], ["La", 0.5471, 0.4242, 0.7542], ["O", 0.8828, 0.8427, 0.719], ["La", 0.607, 0.4347, 0.6711], ["O", 0.1425, 0.4806, 0.7645], ["O", 0.4406, 0.5347, 0.6862], ["La", 0.2444, 0.7691, 0.6983], ["O", 0.3252, 0.0365, 0.9079], ["O", 0.9889, 0.4804, 0.9641], ["O", 0.7119, 0.5719, 0.7174], ["Al", 0.9085, 0.6946, 0.7084], ["O", 0.176, 0.3677, 0.6346], ["O", 0.3306, 0.6499, 0.9647], ["O", 0.1775, 0.3527, 0.9661], ["La", 0.5804, 0.0931, 0.7197], ["Al", 0.1434, 0.0866, 0.7658], ["Al", 0.9986, 0.6731, 0.8284], ["O", 0.5082, 0.8627, 0.6855], ["O", 0.965, 0.5925, 0.7944], ["Al", 0.8936, 0.3928, 0.8654], ["O", 0.8508, 0.0305, 0.6857], ["O", 0.3217, 0.0104, 0.6883], ["O", 0.4424, 0.6396, 0.9166], ["O", 0.0148, 0.9036, 0.781], ["Al", 0.3226, 0.5004, 0.9441], ["O", 0.344, 0.1889, 0.9636], ["La", 0.1788, 0.8077, 0.773], ["O", 0.3037, 0.1416, 0.6362], ["Al", 0.9796, 0.6825, 0.6507], ["O", 0.147, 0.1088, 0.6924], ["O", 0.1842, 0.5165, 0.6818], ["O", 0.9948, 0.996, 0.634], ["La", 0.1615, 0.1061, 0.9226], ["Al", 0.5102, 0.8532, 0.6483], ["La", 0.9335, 0.3588, 0.668], ["O", 0.8716, 0.5415, 0.854], ["O", 0.0578, 0.4225, 0.8512], ["Al", 0.7968, 0.657, 0.8628], ["O", 0.2095, 0.1826, 0.7991], ["Al", 0.8487, 0.008, 0.6487], ["O", 0.4737, 0.6038, 0.7465], ["La", 0.9723, 0.6243, 0.9279], ["O", 0.1538, 0.8367, 0.6335], ["O", 0.8529, 0.7269, 0.8973], ["La", 0.3538, 0.8314, 0.9227], ["La", 0.6295, 0.1978, 0.8078], ["O", 0.2369, 0.0135, 0.7453], ["O", 0.8719, 0.2317, 0.7861], ["O", 0.3986, 0.1165, 0.8418], ["La", 0.9834, 0.2991, 0.9281], ["O", 0.6883, 0.3358, 0.6348], ["O", 0.5436, 0.3864, 0.9149], ["La", 0.2507, 0.4406, 0.7251], ["O", 0.7927, 0.9517, 0.8018], ["O", 0.8839, 0.5538, 0.6799], ["Al", 0.547, 0.5494, 0.8214], ["O", 0.4933, 0.2661, 0.71], ["O", 0.1659, 0.6236, 0.9053], ["Al", 0.5076, 0.3396, 0.9512], ["O", 0.5118, 0.3708, 0.8115], ["O", 0.0431, 0.8183, 0.6793], ["O", 0.6678, 0.8519, 0.9637], ["O", 0.3656, 0.8217, 0.7421], ["O", 0.5, 0.9933, 0.6325], ["O", 0.2298, 0.3683, 0.9146], ["Al", 0.8506, 0.8211, 0.8005], ["O", 0.3638, 0.6813, 0.6344], ["O", 0.4803, 0.4883, 0.9644], ["O", 0.821, 0.1567, 0.9658]]}, "structure_after_r2scan": {"lattice_angstrom": [[9.228, 5.328, 0.0], [-9.228, 5.328, 0.0], [0.0, 0.0, 45.816]], "sites_fractional": [["Si", 0.0024, 0.5094, 0.5968], ["Si", 0.1687, 0.837, 0.5974], ["Si", 0.0029, 0.9998, 0.5977], ["Si", 0.168, 0.3383, 0.5994], ["Si", 0.3376, 0.6683, 0.5972], ["Si", 0.329, 0.1629, 0.6012], ["Si", 0.4956, 0.4974, 0.5984], ["Si", 0.6692, 0.8353, 0.5966], ["Si", 0.5004, 0.0027, 0.5975], ["Si", 0.6715, 0.3335, 0.5995], ["Si", 0.831, 0.667, 0.5974], ["Si", 0.834, 0.1665, 0.5972], ["C", 0.1726, 0.6716, 0.5841], ["C", 0.3341, 0.0024, 0.5845], ["C", 0.1672, 0.1699, 0.5856], ["C", 0.3328, 0.501, 0.5839], ["C", 0.5024, 0.8352, 0.584], ["C", 0.4998, 0.331, 0.5866], ["C", 0.664, 0.6662, 0.5848], ["C", 0.8357, 0.0004, 0.5839], ["C", 0.6682, 0.1671, 0.5844], ["C", 0.8329, 0.5017, 0.5837], ["C", 0.0003, 0.8335, 0.5838], ["C", 0.0002, 0.3372, 0.5854], ["Si", 0.1681, 0.6677, 0.543], ["Si", 0.3334, 0.0008, 0.5434], ["Si", 0.1672, 0.1675, 0.5439], ["Si", 0.3329, 0.4998, 0.5431], ["Si", 0.5002, 0.8333, 0.5429], ["Si", 0.4996, 0.3321, 0.5443], ["Si", 0.666, 0.6662, 0.5432], ["Si", 0.8338, 0.9998, 0.5428], ["Si", 0.6668, 0.167, 0.5433], ["Si", 0.8327, 0.4999, 0.5431], ["Si", 0.0001, 0.8334, 0.543], ["Si", 1.0, 0.334, 0.5435], ["C", 0.1667, 0.5, 0.5296], ["C", 0.3333, 0.8333, 0.5296], ["C", 0.1667, 1.0, 0.5296], ["C", 0.3333, 0.3333, 0.5296], ["C", 0.5, 0.6667, 0.5296], ["C", 0.5, 0.1667, 0.5296], ["C", 0.6667, 0.5, 0.5296], ["C", 0.8333, 0.8333, 0.5296], ["C", 0.6667, 1.0, 0.5296], ["C", 0.8333, 0.3333, 0.5296], ["C", 0.0, 0.6667, 0.5296], ["C", 0.0, 0.1667, 0.5296], ["Si", 0.1667, 0.5, 0.4882], ["Si", 0.3333, 0.8333, 0.4882], ["Si", 0.1667, 1.0, 0.4882], ["Si", 0.3333, 0.3333, 0.4882], ["Si", 0.5, 0.6667, 0.4882], ["Si", 0.5, 0.1667, 0.4882], ["Si", 0.6667, 0.5, 0.4882], ["Si", 0.8333, 0.8333, 0.4882], ["Si", 0.6667, 1.0, 0.4882], ["Si", 0.8333, 0.3333, 0.4882], ["Si", 0.0, 0.6667, 0.4882], ["Si", 0.0, 0.1667, 0.4882], ["C", 0.1667, 0.6667, 0.4745], ["C", 0.3333, 0.0, 0.4745], ["C", 0.1667, 0.1667, 0.4745], ["C", 0.3333, 0.5, 0.4745], ["C", 0.5, 0.8333, 0.4745], ["C", 0.5, 0.3333, 0.4745], ["C", 0.6667, 0.6667, 0.4745], ["C", 0.8333, 0.0, 0.4745], ["C", 0.6667, 0.1667, 0.4745], ["C", 0.8333, 0.5, 0.4745], ["C", 0.0, 0.8333, 0.4745], ["C", 0.0, 0.3333, 0.4745], ["Si", 0.1667, 0.6667, 0.4333], ["Si", 0.3333, 0.0, 0.4333], ["Si", 0.1667, 0.1667, 0.4333], ["Si", 0.3333, 0.5, 0.4333], ["Si", 0.5, 0.8333, 0.4333], ["Si", 0.5, 0.3333, 0.4333], ["Si", 0.6667, 0.6667, 0.4333], ["Si", 0.8333, 0.0, 0.4333], ["Si", 0.6667, 0.1667, 0.4333], ["Si", 0.8333, 0.5, 0.4333], ["Si", 0.0, 0.8333, 0.4333], ["Si", 0.0, 0.3333, 0.4333], ["C", 1.0, 0.5, 0.4196], ["C", 0.1667, 0.8333, 0.4196], ["C", 0.0, 0.0, 0.4196], ["C", 0.1667, 0.3333, 0.4196], ["C", 0.3333, 0.6667, 0.4196], ["C", 0.3333, 0.1667, 0.4196], ["C", 0.5, 0.5, 0.4196], ["C", 0.6667, 0.8333, 0.4196], ["C", 0.5, 1.0, 0.4196], ["C", 0.6667, 0.3333, 0.4196], ["C", 0.8333, 0.6667, 0.4196], ["C", 0.8333, 0.1667, 0.4196], ["Si", 1.0, 0.5, 0.3783], ["Si", 0.1667, 0.8333, 0.3783], ["Si", 0.0, 0.0, 0.3783], ["Si", 0.1667, 0.3333, 0.3783], ["Si", 0.3333, 0.6667, 0.3783], ["Si", 0.3333, 0.1667, 0.3783], ["Si", 0.5, 0.5, 0.3783], ["Si", 0.6667, 0.8333, 0.3783], ["Si", 0.5, 1.0, 0.3783], ["Si", 0.6667, 0.3333, 0.3783], ["Si", 0.8333, 0.6667, 0.3783], ["Si", 0.8333, 0.1667, 0.3783], ["C", 0.1667, 0.6667, 0.3645], ["C", 0.3333, 0.0, 0.3645], ["C", 0.1667, 0.1667, 0.3645], ["C", 0.3333, 0.5, 0.3645], ["C", 0.5, 0.8333, 0.3645], ["C", 0.5, 0.3333, 0.3645], ["C", 0.6667, 0.6667, 0.3645], ["C", 0.8333, 0.0, 0.3645], ["C", 0.6667, 0.1667, 0.3645], ["C", 0.8333, 0.5, 0.3645], ["C", 0.0, 0.8333, 0.3645], ["C", 0.0, 0.3333, 0.3645], ["H", 0.1667, 0.6667, 0.3412], ["H", 0.3333, 0.0, 0.3412], ["H", 0.1667, 0.1667, 0.3412], ["H", 0.3333, 0.5, 0.3412], ["H", 0.5, 0.8333, 0.3412], ["H", 0.5, 0.3333, 0.3412], ["H", 0.6667, 0.6667, 0.3412], ["H", 0.8333, 0.0, 0.3412], ["H", 0.6667, 0.1667, 0.3412], ["H", 0.8333, 0.5, 0.3412], ["H", 0.0, 0.8333, 0.3412], ["H", 0.0, 0.3333, 0.3412], ["Si", 0.9972, 0.4945, 0.9998], ["Si", 0.1637, 0.8273, 0.9964], ["Si", 0.0013, 0.0003, 0.998], ["Si", 0.1668, 0.3346, 0.0017], ["Si", 0.3316, 0.663, 0.0003], ["Si", 0.3311, 0.1663, 0.9999], ["Si", 0.4959, 0.498, 0.0021], ["Si", 0.6662, 0.8351, 0.0006], ["Si", 0.4975, 0.9979, 0.0007], ["Si", 0.6668, 0.3318, 0.0009], ["Si", 0.832, 0.6639, 0.9993], ["Si", 0.8329, 0.1654, 0.002], ["C", 0.1649, 0.6641, 0.0128], ["C", 0.3295, 0.9974, 0.012], ["C", 0.1658, 0.1659, 0.0135], ["C", 0.3331, 0.4996, 0.0152], ["C", 0.498, 0.8315, 0.014], ["C", 0.4987, 0.3323, 0.0142], ["C", 0.6651, 0.6663, 0.0128], ["C", 0.8343, 0.9985, 0.0138], ["C", 0.6651, 0.1649, 0.0144], ["C", 0.8328, 0.4989, 0.0138], ["C", 0.9997, 0.8319, 0.0119], ["C", 0.9987, 0.3309, 0.0146], ["Si", 0.1661, 0.6665, 0.0543], ["Si", 0.3319, 0.9989, 0.0542], ["Si", 0.1663, 0.166, 0.0547], ["Si", 0.3333, 0.5, 0.0557], ["Si", 0.4995, 0.8328, 0.0551], ["Si", 0.4995, 0.333, 0.0553], ["Si", 0.6665, 0.6668, 0.0548], ["Si", 0.8339, 0.9995, 0.0549], ["Si", 0.6663, 0.1664, 0.0553], ["Si", 0.8337, 0.5001, 0.0548], ["Si", 0.0004, 0.8331, 0.0539], ["Si", 0.9997, 0.3329, 0.0553], ["C", 0.1667, 0.5, 0.0686], ["C", 0.3333, 0.8333, 0.0686], ["C", 0.1667, 1.0, 0.0686], ["C", 0.3333, 0.3333, 0.0686], ["C", 0.5, 0.6667, 0.0686], ["C", 0.5, 0.1667, 0.0686], ["C", 0.6667, 0.5, 0.0686], ["C", 0.8333, 0.8333, 0.0686], ["C", 0.6667, 1.0, 0.0686], ["C", 0.8333, 0.3333, 0.0686], ["C", 0.0, 0.6667, 0.0686], ["C", 0.0, 0.1667, 0.0686], ["Si", 0.1667, 0.5, 0.1099], ["Si", 0.3333, 0.8333, 0.1099], ["Si", 0.1667, 1.0, 0.1099], ["Si", 0.3333, 0.3333, 0.1099], ["Si", 0.5, 0.6667, 0.1099], ["Si", 0.5, 0.1667, 0.1099], ["Si", 0.6667, 0.5, 0.1099], ["Si", 0.8333, 0.8333, 0.1099], ["Si", 0.6667, 1.0, 0.1099], ["Si", 0.8333, 0.3333, 0.1099], ["Si", 0.0, 0.6667, 0.1099], ["Si", 0.0, 0.1667, 0.1099], ["C", 0.1667, 0.6667, 0.1237], ["C", 0.3333, 0.0, 0.1237], ["C", 0.1667, 0.1667, 0.1237], ["C", 0.3333, 0.5, 0.1237], ["C", 0.5, 0.8333, 0.1237], ["C", 0.5, 0.3333, 0.1237], ["C", 0.6667, 0.6667, 0.1237], ["C", 0.8333, 0.0, 0.1237], ["C", 0.6667, 0.1667, 0.1237], ["C", 0.8333, 0.5, 0.1237], ["C", 0.0, 0.8333, 0.1237], ["C", 0.0, 0.3333, 0.1237], ["Si", 0.1667, 0.6667, 0.1649], ["Si", 0.3333, 0.0, 0.1649], ["Si", 0.1667, 0.1667, 0.1649], ["Si", 0.3333, 0.5, 0.1649], ["Si", 0.5, 0.8333, 0.1649], ["Si", 0.5, 0.3333, 0.1649], ["Si", 0.6667, 0.6667, 0.1649], ["Si", 0.8333, 0.0, 0.1649], ["Si", 0.6667, 0.1667, 0.1649], ["Si", 0.8333, 0.5, 0.1649], ["Si", 0.0, 0.8333, 0.1649], ["Si", 0.0, 0.3333, 0.1649], ["C", 1.0, 0.5, 0.1785], ["C", 0.1667, 0.8333, 0.1785], ["C", 0.0, 0.0, 0.1785], ["C", 0.1667, 0.3333, 0.1785], ["C", 0.3333, 0.6667, 0.1785], ["C", 0.3333, 0.1667, 0.1785], ["C", 0.5, 0.5, 0.1785], ["C", 0.6667, 0.8333, 0.1785], ["C", 0.5, 1.0, 0.1785], ["C", 0.6667, 0.3333, 0.1785], ["C", 0.8333, 0.6667, 0.1785], ["C", 0.8333, 0.1667, 0.1785], ["Si", 1.0, 0.5, 0.2198], ["Si", 0.1667, 0.8333, 0.2198], ["Si", 0.0, 0.0, 0.2198], ["Si", 0.1667, 0.3333, 0.2198], ["Si", 0.3333, 0.6667, 0.2198], ["Si", 0.3333, 0.1667, 0.2198], ["Si", 0.5, 0.5, 0.2198], ["Si", 0.6667, 0.8333, 0.2198], ["Si", 0.5, 1.0, 0.2198], ["Si", 0.6667, 0.3333, 0.2198], ["Si", 0.8333, 0.6667, 0.2198], ["Si", 0.8333, 0.1667, 0.2198], ["C", 0.1667, 0.6667, 0.2336], ["C", 0.3333, 0.0, 0.2336], ["C", 0.1667, 0.1667, 0.2336], ["C", 0.3333, 0.5, 0.2336], ["C", 0.5, 0.8333, 0.2336], ["C", 0.5, 0.3333, 0.2336], ["C", 0.6667, 0.6667, 0.2336], ["C", 0.8333, 0.0, 0.2336], ["C", 0.6667, 0.1667, 0.2336], ["C", 0.8333, 0.5, 0.2336], ["C", 0.0, 0.8333, 0.2336], ["C", 0.0, 0.3333, 0.2336], ["H", 0.1667, 0.6667, 0.2569], ["H", 0.3333, 0.0, 0.2569], ["H", 0.1667, 0.1667, 0.2569], ["H", 0.3333, 0.5, 0.2569], ["H", 0.5, 0.8333, 0.2569], ["H", 0.5, 0.3333, 0.2569], ["H", 0.6667, 0.6667, 0.2569], ["H", 0.8333, 0.0, 0.2569], ["H", 0.6667, 0.1667, 0.2569], ["H", 0.8333, 0.5, 0.2569], ["H", 0.0, 0.8333, 0.2569], ["H", 0.0, 0.3333, 0.2569], ["O", 0.9361, 0.0857, 0.8984], ["O", 0.4699, 0.8939, 0.8672], ["O", 0.8417, 0.1521, 0.6332], ["La", 0.6716, 0.6785, 0.9293], ["O", 0.0351, 0.6606, 0.7317], ["O", 0.2958, 0.2538, 0.7422], ["O", 0.6526, 0.3289, 0.9656], ["Al", 0.3275, 0.5062, 0.6553], ["O", 0.8287, 0.2733, 0.7111], ["O", 0.1883, 0.7781, 0.8323], ["O", 0.8526, 0.3703, 0.9029], ["O", 0.6208, 0.5915, 0.8567], ["La", 0.1327, 0.3446, 0.8087], ["O", 0.6827, 0.6445, 0.7942], ["O", 0.1629, 0.8141, 0.9605], ["O", 0.0013, 0.0938, 0.7473], ["O", 0.8292, 0.6672, 0.633], ["O", 0.0123, 0.5432, 0.6319], ["O", 0.4758, 0.4936, 0.6337], ["La", 0.3126, 0.5084, 0.8735], ["O", 0.0122, 0.0129, 0.9626], ["La", 0.7459, 0.9953, 0.87], ["Al", 0.3431, 0.2173, 0.8272], ["O", 0.6749, 0.8555, 0.6343], ["O", 0.6525, 0.2575, 0.7611], ["La", 0.55, 0.1859, 0.891], ["Al", 0.3095, 0.1263, 0.7145], ["O", 0.285, 0.3023, 0.8514], ["O", 0.6433, 0.0181, 0.9138], ["Al", 0.3665, 0.9125, 0.8395], ["Al", 0.843, 0.0522, 0.7701], ["O", 0.4542, 0.9318, 0.8048], ["La", 0.9144, 0.4206, 0.754], ["O", 0.9091, 0.7655, 0.8345], ["Al", 0.1919, 0.9924, 0.6619], ["O", 0.821, 0.6554, 0.9636], ["La", 0.6386, 0.7511, 0.7107], ["O", 0.7489, 0.2125, 0.8537], ["Al", 0.67, 0.0106, 0.9506], ["O", 0.6861, 0.9579, 0.748], ["O", 0.4013, 0.5586, 0.8168], ["La", 0.5107, 0.7604, 0.7822], ["Al", 0.9794, 0.0162, 0.7101], ["O", 0.5091, 0.9927, 0.9649], ["La", 0.5553, 0.413, 0.7536], ["O", 0.8867, 0.8331, 0.7185], ["La", 0.6086, 0.4292, 0.6706], ["O", 0.1481, 0.4649, 0.7661], ["O", 0.4447, 0.5293, 0.6861], ["La", 0.2489, 0.7616, 0.699], ["O", 0.3274, 0.0246, 0.9079], ["O", 0.9861, 0.4755, 0.9646], ["O", 0.7158, 0.5633, 0.717], ["Al", 0.9122, 0.6843, 0.7085], ["O", 0.1766, 0.3646, 0.6348], ["O", 0.3375, 0.6491, 0.9649], ["O", 0.1788, 0.3559, 0.9665], ["La", 0.5994, 0.0914, 0.7175], ["Al", 0.1482, 0.0733, 0.7655], ["Al", 0.0032, 0.6631, 0.8291], ["O", 0.5137, 0.8571, 0.6853], ["O", 0.9687, 0.5805, 0.7953], ["Al", 0.898, 0.3834, 0.8657], ["O", 0.8523, 0.0223, 0.686], ["O", 0.3298, 0.0034, 0.688], ["O", 0.4477, 0.6324, 0.9164], ["O", 0.0199, 0.8909, 0.7809], ["Al", 0.3267, 0.4973, 0.9442], ["O", 0.3435, 0.1864, 0.9637], ["La", 0.1829, 0.7937, 0.7736], ["O", 0.3053, 0.1376, 0.6363], ["Al", 0.9819, 0.6787, 0.6506], ["O", 0.152, 0.0973, 0.6924], ["O", 0.1902, 0.5112, 0.6822], ["O", 0.992, 0.9917, 0.6338], ["La", 0.1603, 0.0907, 0.9226], ["Al", 0.5109, 0.8494, 0.648], ["La", 0.9431, 0.3576, 0.6668], ["O", 0.8826, 0.5372, 0.8558], ["O", 0.0623, 0.4061, 0.853], ["Al", 0.802, 0.6494, 0.8633], ["O", 0.213, 0.1678, 0.7991], ["Al", 0.8481, 0.0033, 0.6487], ["O", 0.4844, 0.592, 0.7465], ["La", 0.9714, 0.6136, 0.9281], ["O", 0.1545, 0.8351, 0.6333], ["O", 0.8559, 0.7232, 0.8978], ["La", 0.3564, 0.8204, 0.923], ["La", 0.6305, 0.1788, 0.8069], ["O", 0.2459, 0.0027, 0.7453], ["O", 0.8764, 0.2154, 0.7872], ["O", 0.4027, 0.0991, 0.8415], ["La", 0.9927, 0.2977, 0.9283], ["O", 0.6895, 0.3327, 0.6347], ["O", 0.5446, 0.3749, 0.9144], ["La", 0.2602, 0.437, 0.7256], ["O", 0.7932, 0.9334, 0.8011], ["O", 0.8864, 0.5476, 0.6795], ["Al", 0.553, 0.5322, 0.8212], ["O", 0.5006, 0.2573, 0.7095], ["O", 0.1667, 0.6011, 0.9088], ["Al", 0.507, 0.3346, 0.9507], ["O", 0.5155, 0.3529, 0.8114], ["O", 0.0508, 0.8104, 0.6799], ["O", 0.6693, 0.8523, 0.964], ["O", 0.3595, 0.7866, 0.7431], ["O", 0.499, 0.9892, 0.6327], ["O", 0.2382, 0.3574, 0.9156], ["Al", 0.8556, 0.8066, 0.8004], ["O", 0.365, 0.6774, 0.6345], ["O", 0.4821, 0.4846, 0.9643], ["O", 0.8226, 0.1563, 0.9659]]}, "definitions": "The barrier for holes is the channel's valence edge less the insulator's, and that for electrons is the insulator's conduction edge less the channel's. By our own rule, the glass's valence edge passes over one filled level for every 20 anions, which in oxides usually puts it 0.2 to 0.7 eV under the highest, and with nitrogen can put it further. Its conduction edge passes over up to as many empty levels that are spread over fewer than ten atoms.", "notes_on_the_results": {"known_limit": "Against 12 measured cases on GaN and SiC, ten of this method's conduction edges were within about 0.8 eV, as often high as low. MgO's was about 3 eV too low, and that of an oxide of Al and Ti 1.5 eV too high. So a change in the barrier for electrons between insulators was no better than predicting none. "}, "run_times": ["r²SCAN and HSE06 on the channel's crystal (8 atoms): 8 s on 16 vCPUs (Intel Xeon).", "melt, quench and vibrations of the glass with PET-MAD, 6 runs (105 atoms): 854 to 948 s each on 4 vCPUs (Intel Xeon).", "r²SCAN relaxation of the glass in the DFT code, 6 runs (105 atoms): 147 to 746 s each on 16 vCPUs (AMD EPYC, Intel Xeon).", "levels of the glass in the DFT code, once with HSE06 and twice with dielectric-dependent PBE0, 6 runs (105 atoms): 318 to 396 s each on 16 vCPUs (AMD EPYC, Intel Xeon).", "melt and quench of the insulator on the channel with PET-MAD, 10 runs (280 atoms): 1,073 to 2,052 s each on 16 vCPUs (AMD EPYC, Intel Xeon).", "r²SCAN relaxation of the stack in the DFT code, 10 runs (376 atoms): 181 to 873 s each on 16 vCPUs (AMD EPYC, Intel Xeon)."]}